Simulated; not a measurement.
{"formula": "Tl2Ni(CN)4", "space_group": "P2_1/c", "property": "band gap under pressure", "method": {"name": "r²SCAN, from cells of slightly less and more volume with the shape and atoms relaxed, at 0 K", "program": "dft", "known_error": "In our tests of r²SCAN on nine mostly stiff crystals without moments, the gap's dE/d ln V was on average 1.0 eV from the measured one and its dE/dP 7 meV per GPa, though a soft crystal's error per GPa can be many times that."}, "notes": ["The slopes leave out spin–orbit coupling, which can change them.", "The remaining notes are on the crystal's structure and ground state.", "The gap in r²SCAN is typically 20 to 30% too narrow, by our tests.", "With spin–orbit coupling a gap in r²SCAN is usually too narrow, so it needn't be nearer the real one than the gap without."], "structure": {"cell": {"a": 6.222, "b": 7.143, "c": 9.762, "beta": 112.58}, "sites": [["Tl", "4e", 0.3046, 0.157, 0.5793], ["Ni", "2a", 0, 0, 0], ["C", "4e", 0.0041, 0.4998, 0.6896], ["C", "4e", 0.2521, 0.6586, 0.5605], ["N", "4e", 0.0077, 0.0005, 0.3097], ["N", "4e", 0.4102, 0.739, 0.1003]], "relaxed_in": "r²SCAN", "starting_structure": "a measured one from the Crystallography Open Database"}, "values": {"gap_slope_with_pressure_meV_per_GPa": -138, "gap_slope_with_log_volume_eV": 2.55, "least_direct_gap_slope_with_log_volume_eV": 1.85, "hydrostatic_bulk_modulus_GPa": 18.4}, "ground_state": {"method": "r²SCAN", "program": "dft", "energy_above_hull_meV_per_atom": 211, "band_gap_eV": 2.4, "band_gap_with_spin_orbit_eV": 2.27, "magnetic_order": "none"}, "notes_on_the_results": {"notes": ["With 2% less and more volume (steps of 0.02 in ln V), and the shape and atoms relaxed, the pressure changes by +0.39 and −0.35 GPa, which is a bulk modulus of 18.4 GPa. Each 1% of volume changes a by 0.47%, b by 0.38% and c by 0.08%, and the angles too.", "The r²SCAN gap changes by −52 meV when squeezed and by +50 meV when stretched, so dE/d ln V is 2.55 eV and dE/dP is −138.5 meV per GPa.", "The least direct gap changes by −38 meV when squeezed and by +36 meV when stretched, so its dE/d ln V is 1.85 eV and its dE/dP is −100.4 meV per GPa."]}, "run_times": {"this_property": ["r²SCAN relaxation in a fixed cell, 9 runs (22 atoms, 90 k-points): from 12 s (1 step) to 28 s (4 steps) on 16 vCPUs, summing to 2.6 min.", "r²SCAN single point with band energies, 3 runs (22 atoms, 24 k-points): from 8 s to 15 s (both of those: bands at 59 k-points) on 16 vCPUs (AMD EPYC), summing to 36 s.", "Together these used 51 vCPU-minutes."]}}